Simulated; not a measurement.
{"formula": "NiGaAlO4", "space_group": "Imma", "property": "band gap and magnetic moments under pressure", "method": {"name": "r²SCAN+U (U = 2.4 eV on Ni), from cells of slightly less and more volume with the shape and atoms relaxed, at 0 K", "program": "dft", "known_error": "In our tests of r²SCAN on nine mostly stiff crystals without moments, the gap's dE/d ln V was on average 1.0 eV from the measured one and its dE/dP 7 meV per GPa, though a soft crystal's error per GPa can be many times that, and those tests say nothing of a magnet's slopes."}, "notes": ["The remaining notes are on the crystal's structure and ground state.", "In our tests on oxides of divalent Mn or Ni, the gap in r²SCAN with a U was mostly too narrow, by up to 1.8 eV.", "r²SCAN+U can choose the wrong magnetic order, or give one to a crystal that really has none."], "structure": {"cell": {"a": 5.703, "b": 5.795, "c": 8.182}, "sites": [["Ni", "4c", 0.25, 0.25, 0.25], ["Ga", "4e", 0, 0.25, 0.6332], ["Al", "4a", 0, 0, 0], ["O", "8h", 0, 0.0043, 0.23], ["O", "8i", 0.2283, 0.25, 0.9989]], "relaxed_in": "r²SCAN+U (U = 2.4 eV on Ni)", "starting_structure": "a calculated one, made by putting other elements into a structure from the Materials Project or the Crystallography Open Database and relaxing it with the learned potential PET-OMat"}, "values": {"gap_slope_with_pressure_meV_per_GPa": 22.9, "gap_slope_with_log_volume_eV": -5.01, "least_direct_gap_slope_with_log_volume_eV": -5.01, "log_moment_slope_with_log_volume": 0.01, "hydrostatic_bulk_modulus_GPa": 219}, "ground_state": {"method": "r²SCAN+U", "program": "dft", "energy_above_hull_meV_per_atom": 0, "band_gap_eV": 2.73, "magnetic_order": "antiferromagnetic"}, "notes_on_the_results": {"notes": ["With 2% less and more volume (steps of 0.02 in ln V), and the shape and atoms relaxed, in the same magnetic order, the pressure changes by +4.56 and −4.19 GPa, which is a bulk modulus of 219 GPa. Each 1% of volume changes a by 0.36%, b by 0.35% and c by 0.30%.", "The r²SCAN+U gap changes by +100 meV when squeezed and by −100 meV when stretched, so dE/d ln V is −5.01 eV and dE/dP is 22.9 meV per GPa.", "The gap stays direct, so the least direct gap has nearly the same slope.", "The integral of the spin density's size, which is 0.29 μB per atom, changes by −0.01% when squeezed and by +0.01% when stretched, so d ln m/d ln V is 0.01."]}, "run_times": {"this_property": ["r²SCAN+U relaxation in a fixed cell, 6 runs (28 atoms, 150 k-points, spin-polarised): from 19 s (2 steps) to 45 s (4 steps) on 16 vCPUs (AMD EPYC), summing to 3.2 min.", "r²SCAN+U single point with band energies, 3 runs (28 atoms, 150 k-points, bands at 47 k-points, spin-polarised): 24 to 42 s each on 16 vCPUs (AMD EPYC), summing to 94 s.", "Together these used 76 vCPU-minutes."]}}